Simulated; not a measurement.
{"material": "amorphous B₅₀Si₅₀ oxynitride with 23% N", "family": "silicate glasses and oxynitrides", "design": {"base": "B", "second": "Si", "second_percent": 50, "third": null, "third_percent": 0, "fourth": null, "fourth_percent": 0, "nitrogen": 23}, "nominal_atomic_percent": {"B": 19.46, "N": 14.05, "O": 47.03, "Si": 19.46}, "method": "One cell of this glass, which learned potentials quenched from the melt and DFT then relaxed. One cell's values scatter about the glass's. Springs kept the hot anions from pairing. So fast a quench leaves more disorder than a real glass has, and the composition may really crystallise or unmix. VASP then calculated the cells in r²SCAN+rVV10 at one k-point, without spin. A cell counts as relaxed if no force is over 0.15 eV/Å. A learned potential proposes how the ions follow a strain or a field, and directions in which it slides are pinned. That can leave one cell's modulus a fifth too high. The moduli are Voigt's averages, an upper bound. Neighbours are counted within 1.32 times the cation's usual distance to its three nearest anions, and their means are over the cations. The mean bond length averages each kind of bond's median. The formation energy is from the elements' crystals and molecules, whose runs had their own cutoff and k-meshes, with no correction. The electrons' responses are plain r²SCAN's. The spectrum is of independent electrons on a finer mesh, with the empty bands raised by HSE06's shift. Tauc's line is fitted where α is 30,000 to 200,000 per cm, and no gap is given where it ends well below the cells' lowest transitions. The index is at 633 nm, from ε∞ in a finite field, with that spectrum's dispersion.", "check_against_measurements": {"summary": "Against measurements on dense films and bulk glasses of oxides and oxynitrides, this method's mean error, and its root-mean-square error in a change, were: density 1% low and 5% (45 cases); Young's modulus 18% low and 21% (29 cases); index 1% high and 3% (34 cases); dielectric constant κ 3% low and 37% (76 cases); Tauc gap 13% low and 23% (31 cases, and 1 with no value). Over amorphous materials of all sorts, they were 1% high and 2% for 50 bond lengths, and 1% high and 13% for 53 coordination numbers. No formation energy or thermal conductivity was compared.", "properties": {"density": {"bar": "met", "least_change_taken_as_resolved": "12%"}, "Young's modulus": {"bar": "missed, with an error in a change of 21% (23% among films), against a bar of 11% and 64% for predicting no change", "least_change_taken_as_resolved": "26%"}, "refractive index": {"bar": "missed, with an error in a change of 4.1% among films, against a bar of 3.5% and 19% for predicting no change", "least_change_taken_as_resolved": "7%"}, "dielectric constant κ": {"bar": "missed, with an error in a change of 37% (45% among films), against a bar of 15% and 90% for predicting no change", "least_change_taken_as_resolved": "57%"}, "Tauc gap": {"bar": "missed, with an error in a change of 23%, against a bar of 9% and 39% for predicting no change", "least_change_taken_as_resolved": "26%"}, "mean bond length": {"bar": "missed, with an error in a change of 2.7% among films, against a bar of 2% and 22% for predicting no change", "least_change_taken_as_resolved": "4%"}, "mean coordination number": {"bar": "missed, with an error in a change of 13% (15% among films), against a bar of 10% and 69% for predicting no change", "least_change_taken_as_resolved": "17%"}}}, "caution": "Some of these results are doubtful; see the notes after them.", "atoms_in_the_cell": {"B": 20, "N": 14, "O": 47, "Si": 19}, "density_g_per_cm3": 2.265, "youngs_modulus_gpa": 73.515, "mean_coordination": 3.487, "mean_bond_length_angstrom": 1.543, "formation_energy_ev_per_atom": -2.265, "static_dielectric_constant": 4.513, "refractive_index": 1.593, "tauc_gap_ev": 6.408, "bulk_modulus_gpa": 57.111, "shear_modulus_gpa": 28.595, "electronic_dielectric_constant": 2.497, "hse06_gap_between_levels_at_gamma_ev": 4.734, "failures": [], "structure_from_the_learned_potential": {"cubic_cell_side_angstrom": 10.752, "positions_angstrom": {"B": [[8.725, 7.939, 9.41], [5.596, 10.167, 8.451], [5.311, 6.091, 3.53], [7.888, 2.643, 4.712], [6.245, 4.787, 1.424], [9.178, 8.098, 6.752], [0.179, 2.837, 7.049], [2.717, 9.964, 4.813], [6.898, 9.453, 4.193], [10.01, 10.245, 7.409], [1.203, 5.932, 10.096], [4.902, 9.894, 6.019], [2.443, 6.86, 8.386], [8.076, 5.752, 10.599], [9.692, 5.424, 3.278], [5.023, 4.765, 5.64], [1.408, 6.752, 6.03], [5.394, 3.756, 10.003], [8.192, 6.539, 7.234], [6.147, 4.982, 7.929]], "N": [[9.87, 9.224, 6.311], [10.369, 4.313, 3.495], [9.154, 0.52, 7.651], [1.294, 10.467, 4.944], [5.795, 10.099, 4.881], [8.524, 7.741, 8.016], [2.263, 6.833, 7.131], [7.508, 5.32, 7.459], [5.63, 3.667, 0.708], [0.493, 2.749, 5.62], [4.407, 1.156, 0.566], [7.474, 10.465, 3.307], [9.894, 3.756, 7.566], [2.388, 6.754, 9.759]], "O": [[5.649, 1.629, 2.855], [5.169, 4.767, 7.011], [9.037, 6.466, 3.065], [4.58, 2.882, 9.334], [0.677, 5.05, 9.256], [5.963, 4.786, 9.278], [9.192, 0.374, 1.249], [3.119, 9.341, 3.663], [8.391, 8.631, 1.768], [6.862, 1.856, 5.109], [2.183, 2.73, 10.461], [7.424, 2.681, 7.736], [7.448, 8.198, 4.228], [8.904, 6.887, 6.067], [2.201, 4.335, 4.134], [10.118, 8.785, 3.696], [0.661, 6.452, 0.503], [1.247, 9.09, 10.695], [9.465, 8.974, 9.964], [8.158, 7.056, 10.279], [4.535, 3.626, 5.051], [4.595, 9.346, 1.48], [1.03, 2.173, 7.866], [5.291, 5.877, 4.893], [4.954, 9.782, 9.619], [0.37, 1.698, 3.275], [10.523, 2.749, 9.911], [2.764, 1.779, 4.471], [8.857, 4.788, 9.997], [5.809, 5.117, 2.702], [0.411, 9.887, 8.197], [4.815, 7.278, 3.074], [0.157, 0.617, 10.276], [3.695, 3.156, 2.449], [5.297, 9.535, 7.272], [3.553, 10.115, 5.864], [7.302, 5.472, 0.939], [0.667, 5.592, 5.747], [8.281, 3.728, 5.414], [2.602, 0.814, 9.193], [9.679, 2.795, 1.32], [6.761, 10.449, 0.648], [8.248, 1.651, 9.971], [8.51, 2.346, 3.541], [6.503, 0.413, 8.496], [2.64, 7.682, 1.727], [1.219, 7.816, 5.185]], "Si": [[7.899, 1.242, 8.405], [8.279, 3.848, 7.029], [0.112, 9.762, 9.761], [5.177, 10.37, 0.375], [0.766, 4.272, 4.86], [6.35, 0.768, 4.018], [8.75, 8.099, 3.233], [4.88, 2.393, 1.649], [7.959, 10.211, 1.691], [3.363, 3.218, 4.019], [9.543, 1.603, 0.176], [9.93, 2.702, 2.877], [1.806, 7.66, 0.385], [1.212, 1.806, 9.452], [3.521, 1.852, 10.038], [1.184, 1.407, 4.678], [0.239, 9.109, 5.042], [3.822, 8.43, 2.541], [10.092, 4.151, 9.212]]}}, "structure_relaxed_by_dft": {"cubic_cell_side_angstrom": 10.758, "positions_angstrom": {"B": [[8.689, 7.971, 9.391], [5.605, 10.172, 8.46], [5.31, 6.105, 3.544], [7.9, 2.632, 4.728], [6.247, 4.8, 1.432], [9.131, 8.142, 6.737], [0.173, 2.848, 7.056], [2.707, 9.962, 4.822], [6.909, 9.441, 4.186], [9.988, 10.285, 7.392], [1.206, 5.934, 10.087], [4.91, 9.893, 6.016], [2.492, 6.818, 8.368], [8.079, 5.769, 10.604], [9.703, 5.401, 3.27], [5.034, 4.768, 5.652], [1.435, 6.729, 6.055], [5.397, 3.768, 10.022], [8.172, 6.568, 7.23], [6.152, 4.991, 7.948]], "N": [[9.821, 9.273, 6.293], [10.396, 4.298, 3.484], [9.151, 0.56, 7.66], [1.285, 10.469, 4.947], [5.796, 10.092, 4.869], [8.461, 7.794, 7.999], [2.349, 6.678, 7.111], [7.508, 5.342, 7.473], [5.628, 3.679, 0.718], [0.482, 2.75, 5.628], [4.428, 1.154, 0.564], [7.483, 10.457, 3.3], [9.895, 3.769, 7.571], [2.388, 6.761, 9.746]], "O": [[5.691, 1.648, 2.855], [5.18, 4.766, 7.023], [9.024, 6.43, 3.057], [4.58, 2.893, 9.351], [0.685, 5.04, 9.261], [5.956, 4.812, 9.302], [9.214, 0.367, 1.237], [3.094, 9.34, 3.664], [8.429, 8.623, 1.774], [6.885, 1.824, 5.124], [2.184, 2.723, 10.476], [7.421, 2.71, 7.749], [7.449, 8.179, 4.212], [8.901, 6.906, 6.064], [2.215, 4.328, 4.169], [10.147, 8.707, 3.722], [0.659, 6.468, 0.489], [1.228, 9.097, 10.669], [9.445, 9.002, 9.945], [8.144, 7.069, 10.258], [4.561, 3.629, 5.044], [4.616, 9.368, 1.508], [1.028, 2.182, 7.875], [5.295, 5.886, 4.908], [4.973, 9.775, 9.635], [0.394, 1.697, 3.276], [10.525, 2.751, 9.925], [2.774, 1.773, 4.495], [8.876, 4.805, 10.022], [5.816, 5.14, 2.709], [0.391, 9.897, 8.173], [4.791, 7.284, 3.089], [0.151, 0.621, 10.263], [3.697, 3.133, 2.462], [5.32, 9.544, 7.274], [3.557, 10.105, 5.869], [7.303, 5.486, 0.94], [0.637, 5.624, 5.702], [8.263, 3.739, 5.416], [2.608, 0.807, 9.199], [9.676, 2.79, 1.326], [6.785, 10.434, 0.647], [8.232, 1.671, 9.984], [8.543, 2.324, 3.567], [6.484, 0.439, 8.514], [2.649, 7.706, 1.693], [1.252, 7.865, 5.306]], "Si": [[7.885, 1.264, 8.412], [8.279, 3.874, 7.034], [0.093, 9.776, 9.739], [5.196, 10.375, 0.385], [0.762, 4.275, 4.862], [6.364, 0.754, 4.016], [8.766, 8.06, 3.237], [4.895, 2.393, 1.655], [7.987, 10.201, 1.691], [3.374, 3.209, 4.035], [9.541, 1.61, 0.169], [9.95, 2.693, 2.882], [1.808, 7.674, 0.355], [1.214, 1.805, 9.454], [3.527, 1.849, 10.047], [1.19, 1.404, 4.691], [0.232, 9.108, 5.068], [3.817, 8.444, 2.544], [10.096, 4.156, 9.223]]}}, "notes_on_the_results": {"known_limit": "Over the 6 cells of amorphous B₅₀Si₅₀ oxynitride with 23% N, 10 of the 116 B atoms have only two neighbours. The learned potential's fast quench often leaves such atoms, so boron's coordination here, and the properties that depend on it, needn't be a real glass's."}, "run_times": ["melt and quench on the learned potential PET-MAD-S 1.6 (with VASP's single points, to correct its pressure), 6 runs (98 to 103 atoms): 5,808 to 8,683 s each on 4 vCPUs (AMD EPYC).", "r²SCAN+rVV10 relaxation in VASP, 6 runs (98 to 103 atoms): 261 to 765 s each on 16 vCPUs (AMD EPYC, Intel Xeon).", "r²SCAN response to a field in VASP, 4 runs (98 to 100 atoms): 813 to 1,705 s each on 16 vCPUs (AMD EPYC).", "r²SCAN response to a field in VASP (again, by damped steps, as the Born charges had missed their sum rule), 2 runs (98 to 100 atoms): 809 to 1,367 s each on 16 vCPUs (AMD EPYC, Intel Xeon).", "r²SCAN+rVV10 force constants in VASP, 4 runs (98 to 100 atoms): 458 to 718 s each on 16 vCPUs (AMD EPYC, Intel Xeon).", "r²SCAN+rVV10 elastic constants in VASP, 6 runs (98 to 103 atoms): 692 to 1,135 s each on 16 vCPUs (AMD EPYC, Intel Xeon).", "HSE06 levels in VASP, 4 runs (98 to 100 atoms): 89 to 145 s each on 16 vCPUs (AMD EPYC).", "r²SCAN optical spectrum in VASP, 4 runs (98 to 100 atoms): 376 to 505 s each on 16 vCPUs (AMD EPYC, Intel Xeon)."]}